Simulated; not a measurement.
{"formula": "BaMoO4", "space_group": "I4_1/a", "property": "point defect", "of": {"defect": "interstitial H"}, "method": {"name": "HSE06 supercell at one k-point, with the atoms held where r²SCAN left them after a search in PBEsol, and corrected for its size", "program": "VASP 6.6.1, with our DFT code for the band gap and the permittivities, and pydefect 0.10.1 for the correction", "known_error": "Hydrogen's levels were 0.09 eV from measured ones on average in eight semiconductors, though in wide gaps it came out deep where a shallow state is also seen."}, "notes": ["Charges from +1 to −1 were calculated, in a supercell of 60 atoms whose images lie 10.9 Å apart. There, at one mean-value k-point, away from Γ, VASP relaxed ten defect structures with PBEsol, and then, with r²SCAN, the best at each charge that the defect held. A relaxation stops, often at its first step in the second functional, once it is predicted to gain under 4 meV more in the first or 8 meV in the second, and that gain is counted. One that runs out of steps may have up to 50 meV left. The size correction (after Kumagai and Oba) uses a static permittivity of 8.0 to 10.2 by axis.", "Only its likeliest places were calculated, so a lower one may have been missed. Only the nearest neighbours are listed, so longer bonds may be left out.", "In such a compound of Mo, HSE06's gap may be too wide as well as too narrow, and the levels' depths err with it.", "The remaining notes are on the crystal's structure and ground state.", "In a wide-gap oxide of Ti, V, Nb, Ta, Mo or W, the gap in r²SCAN is typically 0 to 15% below the measured edge of absorption, by our tests."], "caution": "The crystal's structure or ground state is in some doubt; see the notes after the results.", "values": {"host_band_gap_eV": 5.58, "stable_charges": [1, 0, -1], "transition_levels": [{"charges": "+1/0", "above_valence_band_eV": 4.32, "below_conduction_band_eV": 1.26}, {"charges": "0/-1", "above_valence_band_eV": 4.69, "below_conduction_band_eV": 0.9}]}, "structure": {"origin_choice": 2, "cell": {"a": 5.616, "c": 12.758}, "sites": [["Ba", "4a", 0, 0.25, 0.125], ["Mo", "4b", 0, 0.25, 0.625], ["O", "16f", 0.1208, 0.0177, 0.7025]], "relaxed_in": "r²SCAN", "starting_structure": "a measured one from the Crystallography Open Database"}, "ground_state": {"method": "r²SCAN", "program": "our DFT code", "energy_above_hull_meV_per_atom": 0, "magnetic_order": "none"}, "notes_on_the_results": {"notes": ["VASP then ran HSE06 on three of the defect's structures and on the perfect cell, with the atoms held. Those are the states that were stable in r²SCAN or might become so, and the hybrid hasn't tested any other charge. The valence-band top is the perfect cell's highest level, moved by r²SCAN's step from its k-point to the true top, and the gap of 5.6 eV is HSE06's by our DFT code.", "As the Fermi level rises through the gap, the defect's charge goes from +1 to 0, then −1. (+1/0) lies 4.32 eV above the valence-band top and 1.26 eV below the conduction-band bottom. (0/−1) lies 4.69 eV above the valence-band top and 0.90 eV below the conduction-band bottom.", "Counting from the valence-band top, the study from r²SCAN's energies, in the same gap, has (+1/−1) at 4.32 eV.", "At a charge of +1, it has 1 O at 1.05 Å. At a charge of 0, with one unpaired electron and 82% of the atoms' spin on one Mo, it has 1 O at 1.00 Å. At a charge of −1, it has 1 Mo at 1.79 Å, 1 O at 2.17 Å and 1 Ba at 2.60 Å, and one O atom has moved 0.7 Å away from it.", "The remaining notes are on the crystal's structure and ground state.", "Learned potentials relaxed some other structures of this formula and put them higher, and DFT didn't calculate them, so one may still be lower."]}, "run_times": {"this_property": ["Our DFT code, r²SCAN single point (12 atoms, 4×4×4 k-mesh): 4 s on 4 vCPUs (AMD EPYC).", "Our DFT code, HSE06 single point with band energies (12 atoms, 32 k-points, bands at 1 k-point): 16 s on 16 vCPUs (AMD EPYC).", "Our DFT code, r²SCAN single point with band energies (12 atoms, 5×5×5 k-mesh, bands at 4 k-points): 7 s on 4 vCPUs (Intel Xeon).", "Our DFT code, r²SCAN DFPT Γ-point phonons, permittivity and Born charges with their ground state (12 atoms, 4×4×4 k-mesh, 4×4×4 k-mesh for the density and further k-points of its own for the field's response): 12 s on 16 vCPUs (AMD EPYC).", "pydefect, finite-size charge corrections, 12 runs: 2 to 3 s each on 4 vCPUs, summing to 30 s.", "Its runs, timed or not, include those on the perfect crystal, and the semilocal search for the defect's structures."]}}